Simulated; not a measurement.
{"formula": "Zr2NiCu3Al2", "space_group": "P3m1", "property": "Bader charges", "method": {"name": "r²SCAN, with Bader's analysis of the density", "program": "our DFT code", "known_error": "In our tests on over 100 crystals, our DFT code's and VASP's mean charges of an element differed by 0.01 e in the median, and by about 0.3 e at most, in perchlorates, where our DFT code's match a calculation with all the electrons."}, "notes": ["Sites are numbered by element in the order of the structure's list, and are given only where an element's atoms differ by 0.05 e or more.", "A Bader charge is not an oxidation state: in a salt it's usually smaller, and in an alloy it also counts how the atoms share the space.", "Our own script averages the atoms' charges, and gives any maximum of the density on a bond between two like atoms of a non-metal or metalloid to those atoms.", "Electrons between the atoms, as in an electride, count as an atom's unless the density has a maximum there."], "structure": {"cell": {"a": 4.178, "c": 7.971}, "sites": [["Zr", "1a", 0, 0, 0], ["Zr", "1b", "1/3", "2/3", 0.4932], ["Ni", "1a", 0, 0, 0.3262], ["Cu", "1a", 0, 0, 0.6588], ["Cu", "1b", "1/3", "2/3", 0.1619], ["Cu", "1b", "1/3", "2/3", 0.8357], ["Al", "1c", "2/3", "1/3", 0.2558], ["Al", "1c", "2/3", "1/3", 0.7521]], "relaxed_in": "r²SCAN", "starting_structure": "a calculated one from the Open Quantum Materials Database"}, "values": {"mean_charges_e": {"Zr": 1.57, "Ni": -1.73, "Cu": -1.34, "Al": 1.31}, "charges_of_unlike_sites_e": {"Cu1": -1.32, "Cu2": -1.26, "Cu3": -1.45, "Al1": 1.42, "Al2": 1.2}, "mean_basin_volumes_Å3": {"Zr": 14.2, "Ni": 18.9, "Cu": 17.9, "Al": 9.8}}, "ground_state": {"method": "r²SCAN", "program": "our DFT code", "energy_above_hull_meV_per_atom": 14, "magnetic_order": "none"}, "run_times": {"this_property": ["Our DFT code, r²SCAN single point with Bader charges (8 atoms, 972 k-points): 48 s on 4 vCPUs (AMD EPYC)."]}}